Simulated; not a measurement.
{"material": "TiAl(101) on NbB(111) (CrB structure)", "family": "metal films on borides", "design": {"metal": "TiAl(101)", "substrate": "NbB(111)"}, "interface": "TiAl(101) on NbB(111) (CrB structure)", "metal_structure": "L1₀", "model": "A clean film on a clean face, at 0 K. It is strained to a common cell with at least six of its atoms to a layer, and never to a smaller one or a multiple of that, even where the two lattices match, so it usually meets the face at many different sites. The work of adhesion is the work to part them, or twice the metal's surface energy if that is less. The contact angle follows from it by the Young–Dupré equation.", "method": "r²SCAN+rVV10 with PAW at 450 eV, in the DFT code. The learned potential PET-MAD searched for the face's reconstruction and the film's placing, and DFT relaxed the lowest that it found, with the ceramic's lower half held and the film's outer layers rigid. There is no dipole correction. Each material's crystal and surface energy, and an insulator's band edges, were calculated once beforehand, and aren't among this design's timed runs.", "check_against_measurements": {"summary": "The work of adhesion was compared with published wetting, mostly read at second hand (Samsonov 1973, Passerone 2006 and 2007, and others). Nearly all is of liquid drops, whose works were divided by 0.78, the median ratio of the liquids' measured tensions to the calculated surface energies. On 18 pairs, changes were 1.21 J/m² off, against 1.36 for predicting none. All 18 were calculated to wet fully, though 13 were measured at over 90°, perhaps on oxidised faces. Each value is then twice the metal's surface energy, whatever the substrate. With one disputed pair, Cu on TiB₂, the method is no better than predicting no change. The height is unchecked. Those pairs are all on TiB₂, ZrB₂ and HfB₂, so the other borides are unchecked, as are films of Sb, Bi and compounds.", "properties": {"work of adhesion": {"bar": "missed, with an error in a change of 1.21 J/m² where at most 0.45 was allowed, and 55% of signs right where 80% were needed", "least_change_taken_as_resolved": "1.3 J/m²"}}}, "warnings": ["The film is perfectly ordered, and none of its elements is let gather at a face. Its contact angle is only formal."], "work_of_adhesion_J_per_m2": 3.93, "work_to_part_J_per_m2": 3.93, "work_to_part_before_sides_relax_J_per_m2": 4.47, "work_to_part_by_PET_MAD_J_per_m2": 3.67, "given_back_as_sides_relax_J_per_m2": {"film": 0.32, "ceramic": 0.21}, "contact_angle_degrees": 23, "metal_surface_energy_J_per_m2": 2.05, "ceramic_surface_energy_mean_of_both_faces_J_per_m2": 3.44, "first_layer_above_highest_ceramic_atom_angstrom": 1.86, "first_layer_to_nearest_ceramic_atom": {"Al–B": {"least_angstrom": 2.16, "mean_angstrom": 2.79, "film_atoms": 6, "film_atoms_near_the_least": 3, "near_means_within_angstrom": 0.35}, "Al–Nb": {"least_angstrom": 2.58, "mean_angstrom": 2.77, "film_atoms": 6, "film_atoms_near_the_least": 5, "near_means_within_angstrom": 0.35}, "Ti–B": {"least_angstrom": 2.31, "mean_angstrom": 2.46, "film_atoms": 6, "film_atoms_near_the_least": 6, "near_means_within_angstrom": 0.35}, "Ti–Nb": {"least_angstrom": 2.59, "mean_angstrom": 2.8, "film_atoms": 6, "film_atoms_near_the_least": 5, "near_means_within_angstrom": 0.35}}, "in_the_top_angstrom_of_a_cell_of_the_bare_face": "2 B and 2 Nb", "area_angstrom2": 82.4, "film_principal_strains": [0.0098, -0.0175], "angle_as_laid_between_film_shortest_in_plane_bond_and_face_shortest_repeat_degrees": 53.2, "k_mesh": [5, 2, 1], "crystals": ["NbB is indexed in Cmcm, with a = 3.293 Å, b = 8.729 Å, c = 3.163 Å, as DFT relaxed it. It started from the Crystallography Open Database's entry 1511254, which PET-MAD relaxed first.", "TiAl is indexed in P4/mmm, with a = 2.806 Å, c = 4.057 Å, as DFT relaxed it. It started from the Materials Project's entry mp-1953, which PET-MAD relaxed first."], "structure_relaxed_by_PET_MAD": {"cell_angstrom": [[-3.503, 4.416, 0.0], [-11.655, -8.831, 0.0], [0.0, 0.0, 27.324]], "elements": ["B", "B", "B", "B", "Nb", "Nb", "Nb", "Nb", "Nb", "Nb", "Nb", "Nb", "B", "B", "B", "B", "B", "B", "B", "B", "Nb", "Nb", "Nb", "Nb", "Nb", "Nb", "Nb", "Nb", "B", "B", "B", "B", "B", "B", "B", "B", "Nb", "Nb", "Nb", "Nb", "Nb", "Nb", "Nb", "Nb", "B", "B", "B", "B", "B", "B", "B", "B", "Nb", "Nb", "Nb", "Nb", "Nb", "Nb", "Nb", "Nb", "B", "B", "B", "B", "Ti", "Ti", "Ti", "Ti", "Ti", "Ti", "Al", "Al", "Al", "Al", "Al", "Al", "Ti", "Ti", "Ti", "Ti", "Ti", "Ti", "Al", "Al", "Al", "Al", "Al", "Al", "Ti", "Ti", "Ti", "Ti", "Ti", "Ti", "Al", "Al", "Al", "Al", "Al", "Al", "Ti", "Ti", "Ti", "Ti", "Ti", "Ti", "Al", "Al", "Al", "Al", "Al", "Al"], "positions_angstrom": [[-9.255, -0.478, 5.5], [-10.417, -4.894, 5.5], [-3.428, 3.938, 5.5], [-4.59, -0.478, 5.5], [-5.82, -2.523, 5.596], [-10.485, -2.523, 5.596], [-11.647, -6.939, 5.596], [-4.657, 1.892, 5.596], [-8.124, -4.263, 6.088], [-12.788, -4.263, 6.088], [-2.296, 0.152, 6.088], [-6.961, 0.152, 6.088], [-8.265, -1.874, 6.096], [-9.428, -6.29, 6.096], [-2.438, 2.542, 6.096], [-3.6, -1.874, 6.096], [-9.235, -2.763, 7.583], [-10.397, -7.179, 7.583], [-3.408, 1.652, 7.583], [-4.57, -2.763, 7.583], [-9.355, -0.367, 7.799], [-10.517, -4.783, 7.799], [-3.527, 4.048, 7.799], [-4.69, -0.367, 7.799], [-6.98, -2.128, 8.24], [-11.645, -2.128, 8.24], [-12.807, -6.543, 8.24], [-5.818, 2.288, 8.24], [-8.271, -4.148, 8.431], [-12.936, -4.148, 8.431], [-2.444, 0.267, 8.431], [-7.109, 0.267, 8.431], [-8.07, -0.63, 9.858], [-9.21, -5.049, 9.814], [-13.891, -5.052, 9.83], [-3.397, -0.623, 9.849], [-9.345, -2.662, 10.024], [-10.506, -7.08, 10.005], [-3.526, 1.767, 10.042], [-4.69, -2.648, 10.025], [-6.977, -4.401, 10.496], [-11.612, -4.438, 10.378], [-1.147, 0.017, 10.5], [-5.82, 0.017, 10.473], [-7.13, -2.004, 10.659], [-11.763, -2.026, 10.607], [-12.944, -6.436, 10.633], [-5.952, 2.417, 10.689], [-8.074, -2.933, 12.121], [-12.656, -2.943, 11.972], [-2.187, 1.536, 12.124], [-6.911, 1.51, 12.096], [-8.228, -0.534, 12.308], [-9.306, -5.002, 12.224], [-13.954, -4.93, 12.248], [-3.541, -0.511, 12.285], [-5.836, -2.264, 12.606], [-10.467, -2.34, 12.545], [-11.564, -6.712, 12.524], [-4.665, 2.16, 12.692], [-7.114, -4.268, 12.966], [-11.662, -4.321, 12.597], [-1.201, 0.232, 12.945], [-5.927, 0.166, 12.805], [-14.883, -4.324, 14.872], [-10.823, -1.313, 14.925], [-18.637, -7.295, 14.544], [-16.706, -2.222, 14.662], [-12.404, 0.932, 14.638], [-20.327, -5.034, 14.875], [-13.66, -1.691, 14.845], [-9.646, 1.12, 15.002], [-17.537, -4.835, 14.838], [-11.959, -3.912, 14.713], [-7.928, -1.023, 15.037], [-15.843, -6.929, 15.22], [-12.153, -2.356, 17.155], [-8.21, 0.577, 17.22], [-15.984, -5.258, 17.279], [-13.865, -0.105, 17.143], [-9.964, 2.784, 17.255], [-17.738, -3.108, 17.201], [-14.96, -2.67, 17.16], [-11.066, 0.237, 17.193], [-18.806, -5.696, 17.15], [-13.181, -4.928, 17.119], [-9.29, -1.987, 17.184], [-17.105, -7.882, 17.228], [-13.414, -3.307, 19.516], [-9.53, -0.363, 19.516], [-17.299, -6.251, 19.516], [-15.166, -1.099, 19.516], [-11.281, 1.845, 19.516], [-19.051, -4.043, 19.516], [-16.233, -3.675, 19.516], [-12.348, -0.731, 19.516], [-20.117, -6.619, 19.516], [-14.481, -5.883, 19.516], [-10.596, -2.939, 19.516], [-18.366, -8.826, 19.516], [-14.672, -4.26, 21.824], [-10.787, -1.316, 21.824], [-18.556, -7.203, 21.824], [-16.423, -2.052, 21.824], [-12.538, 0.892, 21.824], [-20.308, -4.996, 21.824], [-13.605, -1.684, 21.824], [-9.72, 1.26, 21.824], [-17.49, -4.628, 21.824], [-11.854, -3.892, 21.824], [-7.969, -0.948, 21.824], [-15.738, -6.835, 21.824]]}, "structure_relaxed_by_DFT": {"cell_angstrom": [[-3.503, 4.416, 0.0], [-11.655, -8.831, 0.0], [0.0, 0.0, 27.324]], "elements": ["B", "B", "B", "B", "Nb", "Nb", "Nb", "Nb", "Nb", "Nb", "Nb", "Nb", "B", "B", "B", "B", "B", "B", "B", "B", "Nb", "Nb", "Nb", "Nb", "Nb", "Nb", "Nb", "Nb", "B", "B", "B", "B", "B", "B", "B", "B", "Nb", "Nb", "Nb", "Nb", "Nb", "Nb", "Nb", "Nb", "B", "B", "B", "B", "B", "B", "B", "B", "Nb", "Nb", "Nb", "Nb", "Nb", "Nb", "Nb", "Nb", "B", "B", "B", "B", "Ti", "Ti", "Ti", "Ti", "Ti", "Ti", "Al", "Al", "Al", "Al", "Al", "Al", "Ti", "Ti", "Ti", "Ti", "Ti", "Ti", "Al", "Al", "Al", "Al", "Al", "Al", "Ti", "Ti", "Ti", "Ti", "Ti", "Ti", "Al", "Al", "Al", "Al", "Al", "Al", "Ti", "Ti", "Ti", "Ti", "Ti", "Ti", "Al", "Al", "Al", "Al", "Al", "Al"], "positions_angstrom": [[-9.255, -0.478, 5.5], [-10.417, -4.894, 5.5], [-3.428, 3.938, 5.5], [-4.59, -0.478, 5.5], [-5.82, -2.523, 5.596], [-10.485, -2.523, 5.596], [-11.647, -6.939, 5.596], [-4.657, 1.892, 5.596], [-8.124, -4.263, 6.088], [-12.788, -4.263, 6.088], [-2.296, 0.152, 6.088], [-6.961, 0.152, 6.088], [-8.265, -1.874, 6.096], [-9.428, -6.29, 6.096], [-2.438, 2.542, 6.096], [-3.6, -1.874, 6.096], [-9.235, -2.763, 7.583], [-10.397, -7.179, 7.583], [-3.408, 1.652, 7.583], [-4.57, -2.763, 7.583], [-9.355, -0.367, 7.799], [-10.517, -4.783, 7.799], [-3.527, 4.048, 7.799], [-4.69, -0.367, 7.799], [-6.98, -2.128, 8.24], [-11.645, -2.128, 8.24], [-12.807, -6.543, 8.24], [-5.818, 2.288, 8.24], [-8.271, -4.148, 8.431], [-12.936, -4.148, 8.431], [-2.444, 0.267, 8.431], [-7.109, 0.267, 8.431], [-8.074, -0.615, 9.836], [-9.215, -5.042, 9.804], [-13.882, -5.039, 9.824], [-3.405, -0.613, 9.833], [-9.356, -2.652, 10.009], [-10.506, -7.073, 9.986], [-3.521, 1.783, 10.029], [-4.697, -2.636, 10.011], [-6.99, -4.378, 10.474], [-11.615, -4.409, 10.369], [-1.16, 0.036, 10.47], [-5.83, 0.043, 10.454], [-7.135, -1.976, 10.634], [-11.771, -2.001, 10.595], [-12.936, -6.411, 10.63], [-5.953, 2.44, 10.665], [-8.082, -2.906, 12.093], [-12.668, -2.923, 11.97], [-2.188, 1.558, 12.108], [-6.916, 1.544, 12.074], [-8.22, -0.497, 12.262], [-9.308, -4.985, 12.209], [-13.957, -4.911, 12.244], [-3.544, -0.496, 12.252], [-5.834, -2.222, 12.562], [-10.462, -2.301, 12.53], [-11.563, -6.688, 12.512], [-4.659, 2.183, 12.645], [-7.12, -4.227, 12.942], [-11.651, -4.288, 12.578], [-1.205, 0.237, 12.92], [-5.924, 0.19, 12.782], [-14.913, -4.352, 14.837], [-10.855, -1.31, 14.886], [-18.672, -7.275, 14.482], [-16.725, -2.237, 14.61], [-12.417, 0.929, 14.591], [-20.365, -5.02, 14.83], [-13.656, -1.715, 14.811], [-9.664, 1.124, 14.943], [-17.568, -4.824, 14.806], [-11.953, -3.954, 14.69], [-7.946, -1.025, 14.964], [-15.883, -6.916, 15.172], [-12.161, -2.367, 17.104], [-8.228, 0.55, 17.149], [-16.001, -5.256, 17.247], [-13.86, -0.113, 17.109], [-9.986, 2.755, 17.208], [-17.755, -3.098, 17.156], [-14.958, -2.67, 17.098], [-11.066, 0.222, 17.143], [-18.823, -5.698, 17.104], [-13.192, -4.934, 17.069], [-9.297, -1.998, 17.126], [-17.111, -7.896, 17.18], [-13.415, -3.316, 19.454], [-9.53, -0.372, 19.454], [-17.3, -6.26, 19.454], [-15.166, -1.108, 19.454], [-11.282, 1.836, 19.454], [-19.051, -4.052, 19.454], [-16.233, -3.684, 19.454], [-12.348, -0.74, 19.454], [-20.118, -6.628, 19.454], [-14.482, -5.892, 19.454], [-10.597, -2.948, 19.454], [-18.367, -8.835, 19.454], [-14.672, -4.268, 21.762], [-10.788, -1.325, 21.762], [-18.557, -7.212, 21.762], [-16.424, -2.061, 21.762], [-12.539, 0.883, 21.762], [-20.309, -5.004, 21.762], [-13.606, -1.693, 21.762], [-9.721, 1.251, 21.762], [-17.49, -4.636, 21.762], [-11.854, -3.9, 21.762], [-7.97, -0.957, 21.762], [-15.739, -6.844, 21.762]]}, "notes_on_the_results": {"warnings": ["The ceramic's top, from which the height is taken, is at its highest B, and 0.21 Å above the bare face's. Of the atoms in its outer 1 Å, 2 of 8 B have risen by 0.18 to 0.21 Å, 2 of 8 Nb have risen by 0.10 to 0.11 Å, 2 of 8 B have sunk by 0.16 to 0.18 Å and 2 of 8 Nb have sunk by 0.11 to 0.13 Å. The rest have kept their heights within 0.1 Å."]}, "run_times": ["search of a film's placings with PET-MAD (112 atoms): 98 s on 16 vCPUs (AMD EPYC).", "r²SCAN+rVV10 relaxation of a slab, 5 runs (48 to 112 atoms): 43 to 259 s each on 16 vCPUs (AMD EPYC, Intel Xeon)."]}